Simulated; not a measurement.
{"formula": "Cu2HgO4", "space_group": "I4_1/a", "property": "point defect", "of": {"defect": "O vacancy"}, "method": {"name": "r²SCAN supercell at one k-point, searched from several starting structures in PBEsol, corrected for its size, and set against HSE06's band edges", "program": "VASP 6.6.1, with our DFT code for the band edges and the permittivity, and pydefect 0.10.1 for the correction", "known_error": "Seven anion vacancies' levels were 0.6 eV from measured ones on average; formation energies were 0.5 eV off for Schottky and Frenkel pairs, nearly all in halides, and a like calculation of neutral oxygen vacancies was 0.8 eV off."}, "caution": "Some of these results are doubtful; see the notes after them.", "values": {"host_band_gap_eV": 1.61, "stable_charges": [2, 1, 0], "further_charges_may_be_stable": true, "transition_levels": [{"charges": "+2/+1", "above_valence_band_eV": 0.51, "below_conduction_band_eV": 1.09}, {"charges": "+1/0", "above_valence_band_eV": 1.45, "below_conduction_band_eV": 0.16}], "formation_energy_with_fermi_level_at_valence_band_top_eV": {"+2": -0.17, "+1": 0.34, "0": 1.79}, "formation_energy_with_fermi_level_in_mid_gap_eV": 1.14, "growth_for_these_energies": {"chemical_potentials_from_elements_at_0_K_eV": {"O": -0.03}, "in_equilibrium_with": ["solid Cu₃O₄ (structure by analogy)", "solid HgO from the Materials Project"]}, "unpaired_electrons": {"+2": 0, "+1": 1, "0": 0}, "capture_of_a_carrier": {"charge_before": 2, "captures": "electron", "zero_phonon_line_eV": 1.1, "relaxation_energy_eV": 0.11, "mean_phonon_energy_meV": null, "huang_rhys_factor": null, "classical_barrier_to_nonradiative_capture_eV": null, "emission_peak_if_radiative_eV": 0.99, "emission_width_at_300_K_eV": 0.18}}, "structure": {"origin_choice": 2, "cell": {"a": 5.762, "c": 9.348}, "sites": [["Cu", "8c", 0, 0, 0], ["Hg", "4b", 0, 0.25, 0.625], ["O", "16f", 0.1367, 0.0211, 0.824]], "relaxed_in": "r²SCAN", "starting_structure": "a calculated one, made by putting other elements into a structure from the Materials Project or the Crystallography Open Database and relaxing it with the learned potential PET-OMat"}, "ground_state": {"method": "r²SCAN", "program": "our DFT code", "energy_above_hull_meV_per_atom": 0, "magnetic_order": "none"}, "notes_on_the_results": {"notes": ["Charges from +2 to 0 were calculated, in a supercell of 84 atoms whose images lie 10.2 Å apart. There, at one mean-value k-point, away from Γ, VASP relaxed seven defect structures with PBEsol, and then, with r²SCAN, the best at each charge that the defect held. A relaxation stops, often at its first step in the second functional, once it is predicted to gain under 4 meV more in the first or 8 meV in the second, and that gain is counted. One that runs out of steps may have up to 50 meV left. The size correction (after Kumagai and Oba) uses a static permittivity of 14.0 to 18.8 by axis, from our DFT code's perturbation theory with r²SCAN. That functional gives this crystal a direct gap of only 0.51 eV, so the permittivity is a rough one, from a coarse k-mesh that avoids the points of high symmetry.", "Aligned by the mean electrostatic potential, HSE06's valence-band top lies 0.87 eV below r²SCAN's, and its conduction-band bottom 0.34 eV above r²SCAN's, whose gap is 0.39 eV with the supercell's settings. These values leave out spin–orbit coupling, which narrows the ground state's gap by 0.02 eV. Unless it is said below, a deep level stays put while those edges move, so its depth changes by that edge's shift.", "At a charge of +2, its 2 nearest Cu (at first 1.83 Å away) move about 0.05 Å outwards. At a charge of +1, with one unpaired electron and 53% of the atoms' spin on one Cu, its 2 nearest Cu (at first 1.83 Å away) move about 0.05 Å outwards. At a charge of 0, its 2 nearest Cu (at first 1.83 Å away) move about 0.1 Å inwards.", "By these energies the crystal can't form from O₂ at 1000 K and 1 bar (−1.10 eV for O), so the growth that needs the least of that gas is taken, whether or not it is the best.", "At a charge of +2 the defect can capture an electron from the conduction-band bottom, which frees 1.10 eV. The atoms then move, by 1.2 amu^½ Å in mass-weighted distance, and give 0.11 eV to phonons, so the emission peaks at 0.99 eV. Of that relaxation, 0.03 eV is the correction for the cell's size, mostly for the ions' polarisation beyond it. The motion and its forces are only those within the cell. They relax too little within the cell for the phonons' energy to be told from noise, but by a classical estimate the band is 0.18 eV wide at half its height at 300 K. As it came, that energy is 53 meV, for a Huang–Rhys factor of 2.0, which is only for information. The two states' parabolas cross 2.3 eV up, which is the classical barrier to capture without light. Any error in HSE06's gap passes into these energies. With so little relaxation the barrier can't be told from noise either. In our tests in GaN, this method's emission peaks were 0.15 to 0.9 eV too low.", "No run was made at a negative charge, since the search stops where PBEsol shows no level of the defect's own for more electrons, so such a state isn't ruled out.", "With the Fermi level less than 0.09 eV above the valence-band top its energy is below zero, so it would form until it had pushed the Fermi level back.", "The level (+2/+1) lies inside r²SCAN's own valence band, and would leave the gap if it moved with that edge to HSE06's.", "The remaining notes are on the crystal's structure and ground state.", "Learned potentials relaxed some other structures of this formula and put them higher, and DFT didn't calculate them, so one may still be lower.", "In r²SCAN, a gap as narrow as this crystal's is often half the real one, or less."]}, "run_times": {"this_property": ["Our DFT code, r²SCAN single point (14 atoms, 4×4×4 k-mesh): 6 s on 4 vCPUs (Intel Xeon).", "Our DFT code, HSE06 single point with band energies (14 atoms, 5×5×5 k-mesh, bands at 1 k-point): 1.8 min on 16 vCPUs (Intel Xeon).", "Our DFT code, r²SCAN single point with band energies (14 atoms, 5×5×5 k-mesh, bands at 4 k-points): 6 s on 4 vCPUs (Intel Xeon).", "Our DFT code, r²SCAN DFPT permittivity and Born charges with their ground state (14 atoms, 4×4×4 k-mesh): 4.7 min on 16 vCPUs (Intel Xeon).", "Our DFT code, r²SCAN DFPT Γ-point phonons with their ground state (14 atoms, 4×4×4 k-mesh): 16 min on 16 vCPUs (Intel Xeon).", "pydefect, finite-size charge corrections, 8 runs: 2 to 4 s each on 4 vCPUs, summing to 20 s.", "Its runs, timed or not, include those on the perfect crystal, and any on an element, but not those behind its hull of competing phases."]}}